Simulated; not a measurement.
{"series": "the step X–H + H in a bond of the channel → bare X + H₂, in a cell of charge +1 (X is the site's own atom), at the dangling bonds in a stack of GeO₂ on Ge(001)", "what_changes": "the site", "about": "These values are gathered from the members' own records, and the series may have further members that aren't given here. A pair of members is compared in the methods that have both. The methods disagree on it if two put it in opposite orders, each by more than any stated margin, and it's otherwise too close to tell if one is within that margin. Signs are counted likewise. A percentage is null where the mean size is within the margin. Agreement between methods doesn't show that they're right.", "quantities": [{"quantity": "the barrier from the start, in eV", "methods_and_checks": ["Plane-wave PAW DFT, with waves that fade out about a cutoff of 510 eV and end at 561, the one k-point (¼, ¼, ¼) and 0.01 eV of Gaussian smearing. A learned potential proposed each route, and r²SCAN and HSE06 each relaxed its ends and its elastic band, unless a member's note says otherwise. The other hybrids are single points on HSE06's path, and the other functionals on r²SCAN's. Each member has its own lowest route, so the partner atoms can differ, as well as what the series changes. A route has a start and an end. Each is this route's own local minimum, with the reactants or the products side by side, and their lowest form can lie well under it. A site alone was relaxed once from the clean stack's structure, with no search for lower forms. Against 10 measured activation energies of H₂'s reaction with dangling bonds and of the H's loss, with zero-point terms, HSE06 was 0.35 eV off on average (16% of their size). That missed our marks, but beat predicting no change between like cases. The others' mean misses were: HISS 0.36 eV (17%), r²SCAN 0.39 eV (18%). At the Si and Ge of a channel, its barriers counted from H₂ in the gas were on average 0.33 eV too low (21%), and its energies to free an H atom 0.48 eV too high (18%). Some of the measured barriers count from H₂ dissolved in the oxide, which could move that first error by 0.1 eV (6%) either way. Those are all in Si, SiGe, SiC or SiO₂, and no other material's, passivant's or step's energy was checked. For GeO₂ on Ge(001), the HSE06 barrier for holes from Ge into amorphous GeO₂, as a mean over its interfaces, is 0.64 eV (16%) under the median of 3 laboratories' measurements, which span 0.9 eV. "], "members": [{"member": "a dangling bond on Ge, backed by three Ge, at H101, 1.5 Å into the Ge from interface 2, Ge(001) under GeO₂", "note": "In HSE06 and r²SCAN the program warned that an end may lie above its minimum, which would make the barrier from it too low. In HSE06 the path passes a well of at least 0.83 eV, so it is more than one step, and only one of its tops was climbed. In HSE06 the path dips at least 0.77 eV under its end on that side of the top, so the barrier from that dip is higher. In r²SCAN the path passes a well of at least 0.29 eV, so it is more than one step, and only one of its tops was climbed. In r²SCAN another route's end, with the products placed otherwise, lies 0.29 eV under this one's, so the barrier from there is that much higher.", "HSE06": 0.79, "HISS": 1.02, "r²SCAN": 0.71}, {"member": "a dangling bond on Ge, backed by three Ge, at H102, 1.5 Å into the Ge from interface 2, Ge(001) under GeO₂", "note": "In r²SCAN another route's start, with the reactants placed otherwise, lies 0.27 eV under this one's, so the barrier from there is that much higher.", "HSE06": 0.79, "HISS": 0.91, "r²SCAN": 0.81}, {"member": "a dangling bond on Ge, backed by three Ge, at H98, 0.9 Å into the Ge from interface 1, Ge(001) under GeO₂", "note": "In HSE06 and r²SCAN the program warned that an end may lie above its minimum, which would make the barrier from it too low. In HSE06 the path passes a well of at least 0.98 eV, so it is more than one step, and only one of its tops was climbed. In HSE06 the path dips at least 0.98 eV under its end on that side of the top, so the barrier from that dip is higher. In r²SCAN the path passes a well of at least 0.50 eV, so it is more than one step, and only one of its tops was climbed. In r²SCAN the path dips at least 0.46 eV under its end on that side of the top, so the barrier from that dip is higher. In r²SCAN another route's start, with the reactants placed otherwise, lies 0.14 eV under this one's, so the barrier from there is that much higher.", "HSE06": 1.01, "HISS": 1.16, "r²SCAN": 1.01}, {"member": "a dangling bond on Ge, backed by two Ge and one O, at H99, 0.9 Å into the Ge from interface 1, Ge(001) under GeO₂", "note": "In HSE06 the path passes a well of at least 0.32 eV, so it is more than one step, and only one of its tops was climbed. In r²SCAN the path passes a well of at least 0.63 eV, so it is more than one step, and only one of its tops was climbed.", "HSE06": 1.25, "HISS": 1.41, "r²SCAN": 1.24}], "agreement": {"margin": 0.05, "all methods": {"on_each_member's_sign": {"agree": 4, "disagree": 0}, "on_each_pair's_order": {"agree": 5, "disagree": 1}}, "HISS against HSE06": {"on_each_member's_sign": {"agree": 4, "disagree": 0}, "on_each_pair's_order": {"agree": 5, "disagree": 0, "too_close_to_tell": 1}, "mean_difference": 0.165, "mean_absolute_difference_as_percent_of_the_mean_size": 17.2, "mean_absolute_difference_in_changes_between_members_as_percent_of_their_mean_size": 21.2}, "r²SCAN against HSE06": {"on_each_member's_sign": {"agree": 4, "disagree": 0}, "on_each_pair's_order": {"agree": 5, "disagree": 0, "too_close_to_tell": 1}, "mean_difference": -0.0175, "mean_absolute_difference_as_percent_of_the_mean_size": 2.9, "mean_absolute_difference_in_changes_between_members_as_percent_of_their_mean_size": 19.4}}}, {"quantity": "the reverse barrier, in eV", "methods_and_checks": ["Plane-wave PAW DFT, with waves that fade out about a cutoff of 510 eV and end at 561, the one k-point (¼, ¼, ¼) and 0.01 eV of Gaussian smearing. A learned potential proposed each route, and r²SCAN and HSE06 each relaxed its ends and its elastic band, unless a member's note says otherwise. The other hybrids are single points on HSE06's path, and the other functionals on r²SCAN's. Each member has its own lowest route, so the partner atoms can differ, as well as what the series changes. A route has a start and an end. Each is this route's own local minimum, with the reactants or the products side by side, and their lowest form can lie well under it. A site alone was relaxed once from the clean stack's structure, with no search for lower forms. Against 10 measured activation energies of H₂'s reaction with dangling bonds and of the H's loss, with zero-point terms, HSE06 was 0.35 eV off on average (16% of their size). That missed our marks, but beat predicting no change between like cases. The others' mean misses were: HISS 0.36 eV (17%), r²SCAN 0.39 eV (18%). At the Si and Ge of a channel, its barriers counted from H₂ in the gas were on average 0.33 eV too low (21%), and its energies to free an H atom 0.48 eV too high (18%). Some of the measured barriers count from H₂ dissolved in the oxide, which could move that first error by 0.1 eV (6%) either way. Those are all in Si, SiGe, SiC or SiO₂, and no other material's, passivant's or step's energy was checked. For GeO₂ on Ge(001), the HSE06 barrier for holes from Ge into amorphous GeO₂, as a mean over its interfaces, is 0.64 eV (16%) under the median of 3 laboratories' measurements, which span 0.9 eV. "], "members": [{"member": "a dangling bond on Ge, backed by three Ge, at H102, 1.5 Å into the Ge from interface 2, Ge(001) under GeO₂", "note": "In r²SCAN another route's start, with the reactants placed otherwise, lies 0.27 eV under this one's, so the barrier from there is that much higher.", "HSE06": 0.72, "HISS": 0.76, "r²SCAN": 0.75}, {"member": "a dangling bond on Ge, backed by three Ge, at H98, 0.9 Å into the Ge from interface 1, Ge(001) under GeO₂", "note": "In HSE06 and r²SCAN the program warned that an end may lie above its minimum, which would make the barrier from it too low. In HSE06 the path passes a well of at least 0.98 eV, so it is more than one step, and only one of its tops was climbed. In HSE06 the path dips at least 0.98 eV under its end on that side of the top, so the barrier from that dip is higher. In r²SCAN the path passes a well of at least 0.50 eV, so it is more than one step, and only one of its tops was climbed. In r²SCAN the path dips at least 0.46 eV under its end on that side of the top, so the barrier from that dip is higher. In r²SCAN another route's start, with the reactants placed otherwise, lies 0.14 eV under this one's, so the barrier from there is that much higher.", "HSE06": 0.83, "HISS": 0.89, "r²SCAN": 0.91}, {"member": "a dangling bond on Ge, backed by two Ge and one O, at H99, 0.9 Å into the Ge from interface 1, Ge(001) under GeO₂", "note": "In HSE06 the path passes a well of at least 0.32 eV, so it is more than one step, and only one of its tops was climbed. In r²SCAN the path passes a well of at least 0.63 eV, so it is more than one step, and only one of its tops was climbed.", "HSE06": 1.2, "HISS": 1.3, "r²SCAN": 1.18}], "agreement": {"margin": 0.05, "all methods": {"on_each_member's_sign": {"agree": 3, "disagree": 0}, "on_each_pair's_order": {"agree": 3, "disagree": 0}}, "HISS against HSE06": {"on_each_member's_sign": {"agree": 3, "disagree": 0}, "on_each_pair's_order": {"agree": 3, "disagree": 0}, "mean_difference": 0.0667, "mean_absolute_difference_as_percent_of_the_mean_size": 7.3, "mean_absolute_difference_in_changes_between_members_as_percent_of_their_mean_size": 12.5}, "r²SCAN against HSE06": {"on_each_member's_sign": {"agree": 3, "disagree": 0}, "on_each_pair's_order": {"agree": 3, "disagree": 0}, "mean_difference": 0.03, "mean_absolute_difference_as_percent_of_the_mean_size": 4.7, "mean_absolute_difference_in_changes_between_members_as_percent_of_their_mean_size": 20.8}}}, {"quantity": "the reaction energy, in eV", "methods_and_checks": ["Plane-wave PAW DFT, with waves that fade out about a cutoff of 510 eV and end at 561, the one k-point (¼, ¼, ¼) and 0.01 eV of Gaussian smearing. A learned potential proposed each route, and r²SCAN and HSE06 each relaxed its ends and its elastic band, unless a member's note says otherwise. The other hybrids are single points on HSE06's path, and the other functionals on r²SCAN's. Each member has its own lowest route, so the partner atoms can differ, as well as what the series changes. A route has a start and an end. Each is this route's own local minimum, with the reactants or the products side by side, and their lowest form can lie well under it. A site alone was relaxed once from the clean stack's structure, with no search for lower forms. Against 10 measured activation energies of H₂'s reaction with dangling bonds and of the H's loss, with zero-point terms, HSE06 was 0.35 eV off on average (16% of their size). That missed our marks, but beat predicting no change between like cases. The others' mean misses were: HISS 0.36 eV (17%), r²SCAN 0.39 eV (18%). At the Si and Ge of a channel, its barriers counted from H₂ in the gas were on average 0.33 eV too low (21%), and its energies to free an H atom 0.48 eV too high (18%). Some of the measured barriers count from H₂ dissolved in the oxide, which could move that first error by 0.1 eV (6%) either way. Those are all in Si, SiGe, SiC or SiO₂, and no other material's, passivant's or step's energy was checked. For GeO₂ on Ge(001), the HSE06 barrier for holes from Ge into amorphous GeO₂, as a mean over its interfaces, is 0.64 eV (16%) under the median of 3 laboratories' measurements, which span 0.9 eV. "], "members": [{"member": "a dangling bond on Ge, backed by three Ge, at H102, 1.5 Å into the Ge from interface 2, Ge(001) under GeO₂", "note": "In r²SCAN another route's start, with the reactants placed otherwise, lies 0.27 eV under this one's, so the barrier from there is that much higher.", "HSE06": 0.07, "HISS": 0.15, "r²SCAN": 0.06}, {"member": "a dangling bond on Ge, backed by three Ge, at H98, 0.9 Å into the Ge from interface 1, Ge(001) under GeO₂", "note": "In HSE06 and r²SCAN the program warned that an end may lie above its minimum, which would make the barrier from it too low. In HSE06 the path passes a well of at least 0.98 eV, so it is more than one step, and only one of its tops was climbed. In HSE06 the path dips at least 0.98 eV under its end on that side of the top, so the barrier from that dip is higher. In r²SCAN the path passes a well of at least 0.50 eV, so it is more than one step, and only one of its tops was climbed. In r²SCAN the path dips at least 0.46 eV under its end on that side of the top, so the barrier from that dip is higher. In r²SCAN another route's start, with the reactants placed otherwise, lies 0.14 eV under this one's, so the barrier from there is that much higher.", "HSE06": 0.17, "HISS": 0.27, "r²SCAN": 0.1}, {"member": "a dangling bond on Ge, backed by two Ge and one O, at H99, 0.9 Å into the Ge from interface 1, Ge(001) under GeO₂", "note": "In HSE06 the path passes a well of at least 0.32 eV, so it is more than one step, and only one of its tops was climbed. In r²SCAN the path passes a well of at least 0.63 eV, so it is more than one step, and only one of its tops was climbed.", "HSE06": 0.05, "HISS": 0.1, "r²SCAN": 0.07}], "agreement": {"margin": 0.05, "all methods": {"on_each_member's_sign": {"agree": 2, "disagree": 0, "too_close_to_tell": 1}, "on_each_pair's_order": {"agree": 0, "disagree": 0, "too_close_to_tell": 3}}, "HISS against HSE06": {"on_each_member's_sign": {"agree": 2, "disagree": 0, "too_close_to_tell": 1}, "on_each_pair's_order": {"agree": 2, "disagree": 0, "too_close_to_tell": 1}, "mean_difference": 0.0767, "mean_absolute_difference_as_percent_of_the_mean_size": 79.3, "mean_absolute_difference_in_changes_between_members_as_percent_of_their_mean_size": 41.7}, "r²SCAN against HSE06": {"on_each_member's_sign": {"agree": 2, "disagree": 0, "too_close_to_tell": 1}, "on_each_pair's_order": {"agree": 0, "disagree": 0, "too_close_to_tell": 3}, "mean_difference": -0.02, "mean_absolute_difference_as_percent_of_the_mean_size": 34.5, "mean_absolute_difference_in_changes_between_members_as_percent_of_their_mean_size": 75.0}}}]}